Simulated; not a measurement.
{"formula": "La6CoAu2", "space_group": "P2_1/c", "property": "Bader charges", "method": {"name": "r²SCAN, with Bader's analysis of the density", "program": "our DFT code", "known_error": "In our tests on over 100 crystals, our DFT code's and VASP's mean charges of an element differed by 0.01 e in the median, and by about 0.3 e at most, in perchlorates, where our DFT code's match a calculation with all the electrons."}, "notes": ["Sites are numbered by element in the order of the structure's list, and are given only where an element's atoms differ by 0.05 e or more.", "A Bader charge is not an oxidation state: in a salt it's usually smaller, and in an alloy it also counts how the atoms share the space.", "Our own script averages the atoms' charges, and gives any maximum of the density on a bond between two like atoms of a non-metal or metalloid to those atoms.", "Electrons between the atoms, as in an electride, count as an atom's unless the density has a maximum there.", "The values leave out spin–orbit coupling.", "The remaining notes are on the crystal's structure and ground state.", "r²SCAN puts the magnetic metals Cr, Fe and Co too low in energy beside many of their compounds, so one that has been made can seem unstable, most of all where that element is among its competing phases."], "structure": {"cell": {"a": 7.123, "b": 7.473, "c": 12.375, "beta": 121.28}, "sites": [["La", "4e", 0.1234, 0.0278, 0.2538], ["La", "4e", 0.2496, 0.6958, 0.0672], ["La", "4e", 0.3502, 0.1909, 0.0559], ["Co", "2a", 0, 0, 0], ["Au", "4e", 0.3127, 0.0918, 0.7683]], "relaxed_in": "r²SCAN", "starting_structure": "a calculated one from the Alexandria database"}, "values": {"mean_charges_e": {"La": 0.92, "Co": -1.54, "Au": -2.0}, "charges_of_unlike_sites_e": {"La1": 0.92, "La2": 0.9, "La3": 0.96}, "mean_basin_volumes_Å3": {"La": 30.2, "Co": 23.1, "Au": 38.5}}, "ground_state": {"method": "r²SCAN", "program": "our DFT code", "energy_above_hull_meV_per_atom": 32, "magnetic_order": "none"}, "run_times": {"this_property": ["Our DFT code, r²SCAN single point with Bader charges (18 atoms, 168 k-points): 37 s on 16 vCPUs (AMD EPYC)."]}}